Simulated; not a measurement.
{"material": "amorphous SiO₂/largely crystalline HfO₂ with an oxide layer of 75% Te and 25% Zr", "family": "dipole layers between amorphous silica and largely crystalline hafnia", "design": {"dopant": "Te", "codopant": "Zr", "share": 25}, "added_cations_1e14_per_cm2": {"Te": 5.44, "Zr": 1.81}, "method": "Learned potentials made this structure. NEP89 quenched the two films, and PET-MAD relaxed them, and then, with every mass set to 25 u, melted the middle of the stack at 5000 K, held it at 3200 K for 4.5 ps, cooled it to 1400 K in 9 ps and then to 100 K, and relaxed it. r²SCAN at 500 eV (PAW, Γ point, dipole correction) then relaxed it for up to 12 steps, towards 0.12 eV/Å. Atoms tagged 0 stayed where the potentials put them, and those tagged 2 moved as one body. The undoped stacks' and crystalline oxides' values were calculated beforehand in the DFT code, with the same PAW files. A threshold shift is the vacuum step of a blank, which is the same stack with a layer of HfO₂, less this stack's.", "check_against_measurements": "This method missed its check: for six elements, differences between mean shifts were 0.32 V off, where 0.25 was allowed and predicting no change gives 0.44. That supports a large change's direction, and not its size. The other quantities are unchecked. No measured shift was compared for Te. No measured shift was compared for Zr.", "limits": "There is no silicon channel, gate metal or fixed charge, and the layer was put at the interface by hand. The potentials have no explicit long-range electrostatics. PET-MAD's energies favour large dipoles more than r²SCAN's do, so it probably exaggerates differences between layers. The slab's free faces can set its gap. The melt's height is fixed by an assumed volume for each oxide, which the added thickness mostly repeats.", "note": "This is one small glass. Its step scatters from glass to glass by 0.6 to 1.2 V, depending on the layer, so only the mean of many is a prediction. A state's shares are as the DFT code divides it among the atoms, and another division would give other shares.", "zero_of_the_shifts": "The blank only adds HfO₂ to HfO₂, which should shift nothing, yet its vacuum step lies 0.26 ± 0.05 V from that of the stack with no layer, for an unknown cause. So the zero of these shifts is unsure by about that much, and those from the blank were mostly more negative than the measured ones.", "threshold_shift_of_all_cells_V": {"mean": -0.697, "standard_error": 0.067, "cells": 126, "mean_from_the_stack_with_no_layer": -0.439}, "r2SCAN": {"vacuum_step_hafnia_less_silica_eV": 0.645, "slab_gap_eV": 1.596, "highest_filled_state_shares": {"O": 0.95, "Si": 0.0, "Hf": 0.05, "Zr": 0.0, "Te": 0.0}, "lowest_empty_state_shares": {"O": 0.42, "Si": 0.05, "Hf": 0.0, "Zr": 0.0, "Te": 0.53}, "threshold_shift_V": -1.935, "largest_force_left_eV_per_angstrom": 0.105, "dopants": {"Te": {"effective_coordination_number": 3.25, "oxygen_bond_angstrom": 1.919, "share_of_its_oxygens_on_Si": 0.55, "share_of_its_oxygens_on_Hf": 0.25}, "Zr": {"effective_coordination_number": 5.65, "oxygen_bond_angstrom": 2.108, "share_of_its_oxygens_on_Si": 0.2, "share_of_its_oxygens_on_Hf": 0.4}}, "Si_O_Si_bridges": 42, "oxygens_on_one_Si": 13, "O_O_bonds": 0}, "structure_from_the_learned_potentials": {"cell_angstrom": [10.5, 10.5, 30.0], "elements": "O O O Si O Si Si Si Si O O O Si O O Si O O Si O Si O O Si O Si O Si O Si O O O O O Si O O Si O Si O O O O O O Si O O O O O O O Si O Si Si Si Si O Si O O O O O Si O O O O Hf O Hf Hf O O O O O O O O O Hf Hf O O O Hf O Hf O O O O Hf O Hf O O O Hf O Hf Hf O O O O Hf Hf Hf O Hf Hf O Hf O O O Hf Hf Hf O O O Hf O Hf O O O O O O O O Hf O O O O O Zr O O O Te O Te O O O Te O O O Te Te Zr Te O O O O", "tags": "101001111001011111000011000010001111110101010010000100011110101101010100221221221222211121211122222122112111212212211112111122121221112121111222111111111111111111111111", "positions_angstrom": [[5.879, 5.938, 10.602], [8.64, 5.703, 7.672], [0.952, 1.229, 9.979], [5.654, 4.928, 6.862], [6.681, 10.021, 8.972], [6.154, 1.057, 9.342], [2.036, 4.396, 12.147], [2.126, 7.374, 12.392], [1.808, 4.936, 9.336], [6.353, 4.644, 8.309], [8.553, 8.902, 7.554], [1.659, 3.154, 13.064], [1.719, 0.686, 8.653], [9.354, 2.062, 11.174], [3.713, 4.521, 12.075], [10.095, 0.676, 10.736], [5.058, 0.895, 10.536], [2.1, 0.895, 14.41], [2.967, 1.622, 6.084], [2.766, 3.223, 5.773], [8.082, 9.222, 9.051], [2.188, 3.916, 8.142], [7.457, 7.915, 9.898], [2.828, 2.169, 13.682], [8.873, 7.211, 5.525], [7.969, 4.474, 8.519], [9.904, 9.843, 5.513], [2.728, 4.519, 6.726], [9.329, 4.478, 14.479], [0.227, 0.651, 6.054], [0.451, 7.987, 6.894], [4.494, 1.259, 5.59], [7.86, 3.916, 12.378], [9.197, 10.162, 9.76], [8.487, 4.409, 10.012], [3.06, 8.366, 9.48], [1.366, 4.177, 10.667], [5.924, 7.923, 12.133], [8.563, 2.838, 6.131], [3.75, 1.758, 12.437], [8.208, 5.837, 6.101], [7.064, 2.277, 10.077], [2.876, 1.287, 7.678], [5.936, 1.728, 13.485], [8.455, 3.114, 7.745], [5.592, 3.574, 5.997], [1.619, 5.852, 12.621], [9.53, 8.482, 6.34], [0.432, 0.506, 7.67], [6.58, 5.996, 6.054], [1.726, 0.815, 5.392], [4.668, 8.197, 9.776], [4.114, 5.325, 6.988], [0.811, 6.047, 8.681], [7.326, 1.817, 5.716], [5.972, 7.61, 10.566], [4.44, 9.923, 12.865], [5.128, 0.79, 12.249], [4.868, 8.428, 13.282], [1.43, 6.865, 7.429], [8.174, 3.124, 10.978], [1.761, 5.754, 6.278], [8.401, 5.228, 13.314], [3.333, 5.547, 9.679], [8.563, 4.352, 5.445], [3.499, 7.558, 13.179], [5.712, 1.647, 7.829], [2.501, 9.856, 9.227], [5.797, 2.002, 6.258], [2.266, 7.77, 10.801], [2.737, 7.598, 8.059], [9.898, 2.016, 5.75], [8.21, 3.07, 22.795], [9.684, 10.069, 24.179], [3.617, 8.59, 17.105], [9.686, 3.069, 24.18], [1.846, 8.319, 23.076], [6.857, 8.41, 20.827], [0.48, 4.817, 24.547], [2.96, 6.569, 22.792], [1.612, 10.074, 18.935], [5.68, 6.571, 22.598], [8.538, 1.32, 24.608], [3.287, 4.819, 24.606], [8.208, 6.572, 22.796], [4.175, 10.234, 18.81], [5.468, 3.063, 20.473], [2.903, 8.28, 19.123], [0.479, 8.32, 24.55], [6.828, 6.472, 19.091], [5.679, 10.069, 22.599], [5.449, 10.11, 20.461], [4.111, 2.967, 18.837], [0.193, 6.577, 20.413], [0.433, 3.068, 22.592], [5.728, 1.318, 24.555], [2.962, 3.069, 22.791], [8.539, 8.321, 24.608], [4.433, 3.068, 24.182], [4.292, 1.334, 20.78], [7.097, 1.32, 23.083], [3.286, 1.32, 24.605], [4.295, 4.756, 20.656], [4.318, 8.38, 20.611], [7.098, 4.82, 23.082], [9.564, 1.272, 20.777], [5.419, 6.535, 20.472], [0.177, 10.002, 20.432], [0.43, 10.068, 22.593], [6.82, 4.747, 20.946], [0.431, 6.57, 22.593], [8.54, 4.822, 24.607], [8.076, 8.22, 19.126], [7.095, 8.32, 23.085], [1.849, 4.817, 23.076], [1.555, 1.261, 20.957], [2.821, 4.88, 19.216], [2.799, 1.32, 19.357], [6.844, 10.486, 12.149], [4.43, 10.068, 24.183], [1.588, 8.323, 20.881], [6.648, 10.178, 18.737], [1.572, 4.884, 20.926], [8.08, 4.767, 19.184], [1.848, 1.319, 23.076], [9.684, 6.57, 24.179], [9.544, 8.282, 20.644], [5.728, 4.818, 24.552], [1.625, 3.076, 19.122], [4.431, 6.568, 24.182], [5.683, 3.068, 22.598], [8.155, 1.317, 19.337], [9.553, 4.82, 20.626], [5.505, 8.218, 14.742], [3.286, 8.319, 24.604], [8.708, 8.846, 13.672], [0.479, 1.32, 24.547], [6.857, 1.256, 20.927], [4.063, 6.55, 18.948], [9.316, 2.951, 18.916], [0.17, 3.07, 20.48], [2.958, 10.069, 22.792], [8.208, 10.07, 22.795], [5.727, 8.319, 24.557], [4.454, 0.28, 15.79], [2.668, 1.622, 17.112], [7.542, 7.842, 15.097], [9.319, 7.017, 15.78], [7.272, 6.079, 14.094], [0.907, 8.204, 13.075], [4.709, 4.49, 10.474], [9.283, 6.278, 12.446], [9.706, 8.303, 12.176], [7.074, 8.199, 17.07], [8.147, 4.74, 17.063], [6.827, 3.002, 18.991], [2.606, 10.462, 16.033], [3.532, 3.072, 14.822], [1.584, 6.594, 18.92], [9.31, 6.572, 18.809], [9.722, 5.25, 16.224], [4.087, 3.096, 16.686], [5.452, 9.464, 17.041], [7.567, 0.721, 13.761], [9.188, 10.061, 18.904], [3.015, 4.546, 17.09], [7.118, 10.176, 15.287], [10.305, 10.303, 12.054]]}, "structure_after_r2SCAN": {"cell_angstrom": [10.5, 10.5, 30.0], "elements": "O O O Si O Si Si Si Si O O O Si O O Si O O Si O Si O O Si O Si O Si O Si O O O O O Si O O Si O Si O O O O O O Si O O O O O O O Si O Si Si Si Si O Si O O O O O Si O O O O Hf O Hf Hf O O O O O O O O O Hf Hf O O O Hf O Hf O O O O Hf O Hf O O O Hf O Hf Hf O O O O Hf Hf Hf O Hf Hf O Hf O O O Hf Hf Hf O O O Hf O Hf O O O O O O O O Hf O O O O O Zr O O O Te O Te O O O Te O O O Te Te Zr Te O O O O", "tags": "101001111001011111000011000010001111110101010010000100011110101101010100221221221222211121211122222122112111212212211112111122121221112121111222111111111111111111111111", "positions_angstrom": [[5.816, 5.911, 10.603], [8.64, 5.703, 7.672], [0.955, 1.247, 9.962], [5.654, 4.928, 6.862], [6.681, 10.021, 8.972], [6.147, 1.051, 9.326], [1.926, 4.323, 12.109], [2.056, 7.301, 12.341], [1.79, 4.929, 9.329], [6.353, 4.644, 8.309], [8.553, 8.902, 7.554], [1.466, 3.03, 12.903], [1.719, 0.686, 8.653], [9.34, 2.024, 11.149], [3.613, 4.439, 12.071], [10.111, 0.663, 10.719], [4.985, 0.904, 10.433], [1.854, 0.697, 14.147], [2.967, 1.622, 6.084], [2.766, 3.223, 5.773], [8.082, 9.222, 9.051], [2.188, 3.916, 8.142], [7.432, 7.896, 9.852], [2.595, 1.977, 13.483], [8.873, 7.211, 5.525], [7.969, 4.474, 8.519], [9.904, 9.843, 5.513], [2.728, 4.519, 6.726], [9.405, 4.544, 14.354], [0.227, 0.651, 6.054], [0.451, 7.987, 6.894], [4.494, 1.259, 5.59], [7.831, 3.867, 12.339], [9.203, 10.162, 9.733], [8.511, 4.38, 9.996], [3.04, 8.358, 9.485], [1.289, 4.148, 10.609], [5.944, 7.894, 12.105], [8.563, 2.838, 6.131], [3.548, 1.621, 12.238], [8.208, 5.837, 6.101], [7.049, 2.262, 10.06], [2.876, 1.287, 7.678], [5.728, 1.682, 13.374], [8.455, 3.114, 7.745], [5.592, 3.574, 5.997], [1.522, 5.789, 12.565], [9.53, 8.482, 6.34], [0.432, 0.506, 7.67], [6.58, 5.996, 6.054], [1.726, 0.815, 5.392], [4.646, 8.185, 9.78], [4.114, 5.325, 6.988], [0.811, 6.047, 8.681], [7.326, 1.817, 5.716], [5.961, 7.58, 10.541], [4.321, 9.816, 12.663], [4.978, 0.73, 12.129], [4.79, 8.366, 13.17], [1.43, 6.865, 7.429], [8.172, 3.093, 10.952], [1.761, 5.754, 6.278], [8.394, 5.194, 13.243], [3.312, 5.514, 9.693], [8.563, 4.352, 5.445], [3.468, 7.431, 13.062], [5.712, 1.647, 7.829], [2.478, 9.846, 9.22], [5.797, 2.002, 6.258], [2.199, 7.733, 10.756], [2.737, 7.598, 8.059], [9.898, 2.016, 5.75], [8.052, 2.809, 22.409], [9.526, 9.808, 23.794], [3.397, 8.394, 16.739], [9.527, 2.808, 23.794], [1.688, 8.058, 22.691], [6.702, 8.172, 20.445], [0.321, 4.556, 24.161], [2.801, 6.308, 22.406], [1.486, 9.828, 18.554], [5.522, 6.31, 22.212], [8.38, 1.06, 24.222], [3.129, 4.558, 24.22], [8.05, 6.311, 22.41], [4.07, 10.041, 18.406], [5.332, 2.808, 20.11], [2.745, 8.006, 18.745], [0.321, 8.059, 24.164], [6.727, 6.231, 18.748], [5.521, 9.808, 22.213], [5.307, 9.876, 20.093], [3.977, 2.704, 18.476], [0.061, 6.318, 20.034], [0.275, 2.808, 22.206], [5.569, 1.058, 24.169], [2.803, 2.808, 22.406], [8.381, 8.06, 24.223], [4.275, 2.807, 23.796], [4.132, 1.085, 20.426], [6.938, 1.06, 22.698], [3.128, 1.059, 24.219], [4.15, 4.504, 20.282], [4.169, 8.15, 20.199], [6.94, 4.559, 22.696], [9.405, 1.013, 20.391], [5.279, 6.296, 20.093], [0.036, 9.751, 20.047], [0.272, 9.807, 22.207], [6.662, 4.48, 20.558], [0.273, 6.309, 22.207], [8.382, 4.561, 24.221], [7.928, 7.998, 18.766], [6.936, 8.06, 22.699], [1.69, 4.557, 22.691], [1.384, 1.0, 20.569], [2.689, 4.631, 18.859], [2.657, 1.073, 19.002], [6.729, 10.482, 12.063], [4.272, 9.808, 23.797], [1.431, 8.059, 20.484], [6.535, 9.957, 18.39], [1.412, 4.64, 20.539], [7.918, 4.491, 18.824], [1.689, 1.059, 22.69], [9.526, 6.309, 23.794], [9.393, 8.01, 20.246], [5.57, 4.558, 24.166], [1.489, 2.831, 18.762], [4.273, 6.307, 23.796], [5.524, 2.808, 22.212], [8.018, 1.058, 18.958], [9.394, 4.583, 20.234], [5.404, 8.165, 14.631], [3.128, 8.058, 24.218], [8.642, 8.854, 13.533], [0.32, 1.059, 24.162], [6.707, 1.022, 20.541], [3.938, 6.301, 18.566], [9.176, 2.701, 18.534], [0.019, 2.817, 20.102], [2.8, 9.809, 22.406], [8.049, 9.809, 22.41], [5.568, 8.058, 24.171], [4.19, 0.038, 15.422], [2.523, 1.392, 16.802], [7.483, 7.746, 14.897], [9.237, 7.003, 15.606], [7.186, 5.98, 13.973], [0.861, 8.14, 13.05], [4.654, 4.462, 10.519], [9.174, 6.295, 12.321], [9.692, 8.283, 12.109], [6.91, 8.018, 16.797], [8.049, 4.575, 16.715], [6.676, 2.754, 18.594], [2.367, 10.234, 15.769], [3.33, 2.879, 14.586], [1.45, 6.331, 18.526], [9.226, 6.318, 18.344], [9.677, 5.27, 16.168], [3.989, 2.846, 16.39], [5.252, 9.29, 16.701], [7.388, 0.744, 13.676], [9.079, 9.811, 18.509], [2.941, 4.308, 16.759], [6.941, 10.164, 15.146], [10.351, 10.258, 12.0]]}, "run_times": ["melt and quench of 2 cells with the learned potential PET-MAD, 64 runs (168 atoms): 2,189 to 7,628 s each on 4 vCPUs (AMD EPYC, Intel Xeon).", "r²SCAN relaxation, 128 runs (168 atoms): 124 to 956 s each on 16 vCPUs (AMD EPYC, Intel Xeon).", "HSE06 single point, 3 runs (168 atoms): 392 to 545 s each on 16 vCPUs (AMD EPYC)."]}